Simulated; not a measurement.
{"formula": "Tl6SeI4", "space_group": "P4/mnc", "property": "the gap and the moments in a hybrid functional", "method": {"name": "a hybrid functional, starting from the crystal as relaxed in r²SCAN+rVV10", "program": "dft", "settings": {"hybrid": "B3LYP"}, "run_in": "B3LYP", "as_run": ["The DFT code calculated the crystal as relaxed in r²SCAN+rVV10, with no atom moved, in B3LYP, which has 20% exact exchange at every range, with parameters fitted to molecules."], "in_general": "Bands and any moments are made self-consistent in the hybrid from the ground state's magnetic order, with atoms held and without spin–orbit coupling. The less a crystal screens, the more exact exchange it needs. In our tests against 125 nonmagnetic solids' measured gaps, HSE06 was mostly nearer where PBE0 gave under 5 eV, which averaged 0.5 too wide. PBE0 was nearer above. Beyond 6.5 eV both fell short. The DFT code gives the levels and the moments, and our own scripts find the band edges among them.", "caveats": ["Spin–orbit coupling, which is left out, may narrow this gap. In our tests on 202 insulators with thallium, pooled over methods from PBE and r²SCAN to hybrids and G₀W₀, it took 0.15 eV off the gap in the median, and up to 1.0."]}, "notes": ["The DFT code calculated the crystal as relaxed in r²SCAN+rVV10, with no atom moved, in B3LYP, which has 20% exact exchange at every range, with parameters fitted to molecules."], "structure": {"cell": {"a": 9.126, "c": 9.696}, "sites": [["Tl", "4e", 0, 0, 0.3064], ["Tl", "8h", 0.1106, 0.3181, 0], ["Se", "2a", 0, 0, 0], ["I", "8g", 0.1632, 0.6632, 0.25]], "relaxed_in": "r²SCAN+rVV10", "starting_structure": "a measured one from the Crystallography Open Database"}, "values": {"band_gap_by_B3LYP_in_eV": 2.39}, "notes_on_the_results": {"notes": ["Band gap (B3LYP): 2.39 eV, direct, at Γ. Spin–orbit coupling, which is left out, may narrow this gap. In our tests on 202 insulators with thallium, pooled over methods from PBE and r²SCAN to hybrids and G₀W₀, it took 0.15 eV off the gap in the median, and up to 1.0. r²SCAN+rVV10's own gap is 1.67 eV, and direct."]}, "run_times": {"this_calculation": ["B3LYP single point with band energies (22 atoms, 3×3×3 k-mesh, bands at 2 k-points): 1.7 min on 32 vCPUs (AMD EPYC)."]}}